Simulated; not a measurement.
{"formula": "Ti2ZnIn", "space_group": "P4/mmm", "property": "magnetic moments under pressure", "method": {"name": "r²SCAN, from cells of slightly less and more volume with the shape and atoms relaxed, at 0 K", "program": "dft", "known_error": "In our tests of r²SCAN on three strongly magnetic metals, the net moment's fall with pressure was within 12% of the measured one in two of them, but three times too small in YFe₂, and in 29 crystals whose d ln m/d ln V was 1 or more, another meta-GGA found no magnetic order in half, and typically differed by a factor of two in the rest."}, "notes": ["The remaining notes are on the crystal's structure and ground state.", "r²SCAN can give a metal moments that are too large, or that the real one lacks, and can choose the wrong order."], "caution": "The crystal's structure or ground state is in some doubt; see the notes after the results.", "values": {"log_moment_slope_with_log_volume": 1.03, "hydrostatic_bulk_modulus_GPa": 106}, "structure": {"cell": {"a": 2.893, "c": 8.279}, "sites": [["Ti", "2g", 0, 0, 0.2267], ["Zn", "1c", 0.5, 0.5, 0], ["In", "1d", 0.5, 0.5, 0.5]], "relaxed_in": "r²SCAN", "starting_structure": "a calculated one from the Alexandria database"}, "ground_state": {"method": "r²SCAN", "program": "dft", "energy_above_hull_meV_per_atom": 20, "magnetic_order": "antiferromagnetic"}, "notes_on_the_results": {"notes": ["With 2% less and more volume (steps of 0.02 in ln V), and the shape and atoms relaxed, in the same magnetic order, the pressure changes by +2.21 and −2.02 GPa, which is a bulk modulus of 106 GPa. Each 1% of volume changes a by 0.31% and c by 0.37%.", "The integral of the spin density's size, which is 0.57 μB per atom, changes by −2.02% when squeezed and by +2.09% when stretched, so d ln m/d ln V is 1.03.", "The remaining notes are on the crystal's structure and ground state.", "The crystal lies 20 meV per atom above another structure of this formula, one from Alexandria in space group P4/mmm too but with its atoms arranged differently."]}, "run_times": {"this_property": ["r²SCAN relaxation in a fixed cell, 5 runs (4 atoms, 3,072 k-points, spin-polarised): from 12 s (1 step) to 44 s (3 steps) on 16 vCPUs, summing to 2.1 min."]}}